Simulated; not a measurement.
{"reaction": "[Ti(H₂O)₆]³⁺ + C₂H₄NO₂⁻ ⇌ [Ti(C₂H₅NO₂)(OH)(H₂O)₄]²⁺ + H₂O", "what": "Binding of C₂H₄NO₂⁻, to give Ti(III) with 1 × glycinate, at a net charge of +2", "ligand": {"name": "glycinate", "as_a_neutral_molecule": "C₂H₅NO₂", "SMILES_without_its_movable_protons,_and_with_its_donors_numbered": "[NH2:1]CC([O-:2])=[O:3]"}, "about": "An equilibrium in water at 25 °C and infinite dilution, of the sort that decides what wet etches, cleans and polishes dissolve and keep in solution. A complex here has one central atom, and is given in its lowest form found, with whatever number of bound waters that has. Ions and ligands are crossed to fill series, so many of these species would really precipitate, polymerise or react further, or form too slowly to be seen, and none of that is considered.", "series": ["Binding of C₂H₄NO₂⁻, to give M(III) with 1 × glycinate, at a net charge of +2", "Binding of L, with a charge of −1, to give Ti(III) with 1 × L, at a net charge of +2", "Binding of C₂H₄NO₂⁻, to give Ti(III) with n × glycinate, at a net charge of +3 − n"], "method": {"solvent": "There are two models of the water, both inside a continuum. The fuller one gives each solute 12 explicit outer waters, beyond any that are bound to its centre. The other has no outer waters. The continuum has no hydrogen bonds, and hydrates small or highly charged ions too weakly, so without outer waters a reaction that neutralises charge is often too favourable by many powers of ten.", "structures": "The learned potential OrbMol-v2, with a cheap continuum and corrections from DFT, searched the number of bound waters, the donors, the protons' places, the shape and the conformation. The lowest forms were then relaxed in B3LYP-D4 by PySCF, in C-PCM water with SMD's radii, with def2-SVP on H to F, def2-TZVP on heavier atoms (less the main groups' f functions), and diffuse functions on N, chalcogens and halogens. They were ranked by their free energy in ωB97M-V, the main method, less 8 kJ/mol for each bound water, which is our estimate of its gain from outer waters. The lowest was given outer waters, as were any close second and any likely form with one or two more bound waters, which may last only among outer ones. The lowest of those was then taken, by that method and the potential's vibrations, or by DFT's own where those were in doubt. It's used in every method. The model with no outer waters uses the form from which that cluster was begun, which needn't be its own lowest. Except under its clusters, a species is described below as it is with no outer waters.", "outer_waters": "The learned potential searched about 250 arrangements of the outer waters on that form, and B3LYP-D4 relaxed the whole of the likeliest cluster in which the solute keeps its protons and ligands. Its vibrations are from one-sided differences of DFT's forces, less the potential's estimate of their anharmonic error. A solute X has the chemical potential of X(H₂O)₁₂, less that of (H₂O)₁₂ at a twelfth of the liquid's concentration. One minimum so stands for the liquid's many arrangements. Bound waters may come off as it relaxes, which leaves more than 12 outer ones, and those further ones are subtracted at water's own chemical potential. The solute's conformation isn't searched again among the waters, so it may keep an inner hydrogen bond that they would really open. A free ligand, or an ion with only water's ligands, usually has the mean of two or three independent searches. Any CCSD(T) value with outer waters is ωB97M-V's, plus what CCSD(T) changes in the reaction without them, in which each proton is for this counted as H₃O⁺ less H₂O. There is none if a species has another form among the waters.", "free_energies": "All methods share the terms for nuclear motion: a rigid rotor with B3LYP-D4's unscaled harmonic vibrations, from differences of its forces, with Grimme's free-rotor entropy for modes under about 100 cm⁻¹. Small imaginary wavenumbers, which waters' nearly free turns often give, count as real. The terms include the spin's multiplicity and the symmetry number, which for a complex and its clusters is that of its donors on the nearest ideal polyhedron, halved if it's chiral and its ligand isn't. A linear complex has the whole molecule's, if that is larger. Other forms, conformers and orbital degeneracy aren't counted. Solutes are at 1 mol/L, and water is the pure liquid.", "stand_ins": "So it searched again, with a closed-shell element standing in for the centre, for the outer waters of [Ti(H₂O)₆]³⁺, and for the outer waters of [Ti(C₂H₅NO₂)(OH)(H₂O)₄]²⁺. DFT relaxed both results with the real element, and the second was taken if it was clearly lower or a new form.", "energies": "Final energies are single points by PySCF, in the def2-TZVPD basis with density fitting, in SMD's continuum of water at 25 °C, with SMD18's radii for Br and I and at least 2 Å for each metal. Elements past Kr have def2's scalar-relativistic core potentials, and there is no other relativity, no spin–orbit coupling and no counterpoise correction. The second continuum is C-PCM, with 1.2 times the van der Waals radii (1.32 Å for H, and at least 2.4 Å for metals) and no surface tensions. The values in a vacuum are on the same structures. There most ions with two or more negative charges don't bind their last electrons, which only the basis holds in. Open shells are unrestricted. Several fillings of the centre's open shell were tried where its levels lie close.", "water": "With outer waters, a water molecule's chemical potential is the step from (H₂O)₁₂ to (H₂O)₁₃, by the means of about 16 searches of each. Without them, it's that of one molecule in the continuum, at 55.34 mol/L.", "properties": "Charges, spins and Wiberg's bond orders are of ωB97M-V's orbitals in SMD, in intrinsic atomic orbitals that are built on the free atoms' Hartree–Fock orbitals. The frontier levels are that calculation's too, where the lowest empty one is often a diffuse state, and the dipole is about the centre of mass.", "tests": "Of 464 species that were searched again with twice the starts, 13 came out over 14 kJ/mol lower with outer waters, which is 2.5 powers of ten in a constant, and 13 as much higher. The largest fall was 25 kJ/mol. Of 925 searches of outer waters on ions that had several, 1 ended over 25 kJ/mol above their middle one, or the lower of two. Such a stray is left out, but wouldn't be noticed in a complex with a ligand, which nearly always has only one. In 189 reactions with no outer waters, ωB97M-V/def2-QZVPPD was 2.9 kJ/mol from the main method on average (4.2% of their free energies' mean size). In 189 reactions with no outer waters, ωB97M-V by Psi4 was 0.9 kJ/mol from the main method on average (1.3% of their free energies' mean size).", "runs": "The runs below include those on rival forms, whose warnings needn't apply to the forms that are used."}, "results": [{"model": "with 12 outer waters", "equation": "[Ti(H₂O)₆]³⁺ + C₂H₄NO₂⁻ ⇌ [Ti(C₂H₅NO₂)(OH)(H₂O)₄]²⁺ + H₂O", "known_error": "Against 553 binding constants that were measured, or follow from measured constants, ωB97M-V's values with 12 outer waters were 2.5 powers of ten off on average (50% of their mean size), with a mean error of +1.8. The other methods' average misses were: PBE0-D3(BJ) 3.3, r²SCAN-D4 2.9, CCSD(T) 2.5 (on 131). Between like-charged cases that differ only in the ion or the ligand, the 2741 changes were off by 67% of their measured mean size, and 92% of the 1754 of a power of ten or more had the right sign. Within one oxidation state, the 2708 changes were off by 67% of their measured mean size, and 92% of the 1736 of a power of ten or more had the right sign. The check of ωB97M-V, whose marks were 2 powers of ten, 50% and 85%, was missed. For the 172 with a ligand that we class, like this one, as binding by two donors, the mean error was +2.3, with a standard deviation of 1.8. For the 51 with this case's charges, the mean error was +0.3, with a standard deviation of 2.1. For the 20 with this ligand, the mean error was +0.5, with a standard deviation of 1.9. Too few have this ion to give an error for those.", "scatter": "Independent searches of one solute's outer waters scatter by about 6 kJ/mol, which here is a standard deviation of about 1.4 in the value.", "log₁₀ K of binding": {"ωB97M-V": 9.5, "PBE0-D3(BJ)": 9.0, "r²SCAN-D4": 9.8}, "agreement": "The 3 methods agree in sign, and span 0.8, or 8% of ωB97M-V's value. They share the structures and the model of the water, whose errors aren't in that spread."}, {"model": "with no outer waters", "equation": "[Ti(H₂O)₆]³⁺ + C₂H₄NO₂⁻ ⇌ [Ti(C₂H₅NO₂)(OH)(H₂O)₄]²⁺ + H₂O", "known_error": "Against 553 binding constants that were measured, or follow from measured constants, ωB97M-V's values with no outer waters were 9.3 powers of ten off on average (185% of their mean size), with a mean error of +9.3. The other methods' average misses were: PBE0-D3(BJ) 10.0, r²SCAN-D4 10.1, LC-ωPBE-D3(BJ) 10.4, CCSD(T) 9.1 (on 188). Between like-charged cases that differ only in the ion or the ligand, the 2741 changes were off by 121% of their measured mean size, and 93% of the 1754 of a power of ten or more had the right sign. Within one oxidation state, the 2708 changes were off by 120% of their measured mean size, and 93% of the 1736 of a power of ten or more had the right sign. The check of ωB97M-V, whose marks were 2 powers of ten, 50% and 85%, was missed. For the 172 with a ligand that we class, like this one, as binding by two donors, the mean error was +9.8, with a standard deviation of 4.6. For the 51 with this case's charges, the mean error was +10.5, with a standard deviation of 5.4. For the 20 with this ligand, the mean error was +7.0, with a standard deviation of 3.0. Too few have this ion to give an error for those.", "log₁₀ K of binding": {"ωB97M-V": 22.0, "PBE0-D3(BJ)": 23.2, "r²SCAN-D4": 24.5, "LC-ωPBE-D3(BJ)": 22.5}, "agreement": "The 4 methods agree in sign, and span 2.5, or 11% of ωB97M-V's value. They share the structures and the model of the water, whose errors aren't in that spread.", "in_another_continuum": {"ωB97M-V in C-PCM": 34.2}}], "free_energy's_parts_kJ_per_mol": {"ωB97M-V energy in a vacuum": -1463.9, "ωB97M-V SMD solvation": 1316.1, "B3LYP-D4 nuclear motion, with spin and symmetry": 22.3, "total with no outer waters": -125.5, "ωB97M-V change to the model with outer waters": 71.4, "total with 12 outer waters": -54.1}, "species": [{"species": "[Ti(H₂O)₆]³⁺", "spin": "doublet", "spins_tried": ["doublet"], "ωB97M-V_⟨S²⟩": 0.751, "coordination_number": 6, "shape": "octahedral", "bonds_to_the_centre": [{"donor": "H₂O", "B3LYP-D4_lengths_Å": [2.049, 2.05, 2.05, 2.051, 2.058, 2.061], "ωB97M-V_bond_orders": [0.42, 0.42, 0.42, 0.42, 0.42, 0.42]}], "ωB97M-V_charges_e": {"Ti": 1.53, "H₂O, on average": 0.25}, "ωB97M-V_spin_on_the_centre": 0.99, "most_positive_proton": {"on": "O", "ωB97M-V_charge_e": 0.458, "B3LYP-D4_bond_length_Å": 0.973}, "ωB97M-V_levels_eV": {"highest filled": -10.042, "lowest empty": -0.329}, "ωB97M-V_dipole_D": 1.3, "ωB97M-V_SMD_solvation_energy_kJ_per_mol": -1933.4, "B3LYP-D4_zero_point_energy_kJ_per_mol": 383.9, "symmetry_number": 24, "searched": {"relaxations by the learned potential": 396, "constitutions ranked by DFT": 10, "forms that DFT began to relax": 12}, "other_forms": [{"form": "[Ti(H₂O)₇]³⁺", "spin": "doublet", "shape": "capped trigonal prismatic", "donors": {"H₂O": 7}, "free_energy_above_it_with_no_outer_waters_kJ_per_mol": {"ωB97M-V": 19.2, "PBE0-D3(BJ)": 24.2, "r²SCAN-D4": 16.5, "LC-ωPBE-D3(BJ)": 26.6}}], "forms_compared_with_outer_waters": {"about": "Each is from its own search, and as DFT left it. Their free energies are by ωB97M-V and the learned potential's vibrations, and are unsure by about 10 kJ/mol. ", "forms": [{"form": "[Ti(H₂O)₆]³⁺", "spin": "doublet", "shape": "octahedral", "donors": {"H₂O": 6}, "free_energy_kJ_per_mol": 0}, {"form": "[Ti(H₂O)₇]³⁺", "spin": "doublet", "shape": "capped trigonal prismatic", "donors": {"H₂O": 7}, "free_energy_kJ_per_mol": 13}]}, "its_clusters_with_outer_waters": [{"hydrogen_bonds_given_to_the_outer_waters": 11, "hydrogen_bonds_taken_from_them": 0, "ωB97M-V_charge_on_them_e": 0.97, "B3LYP-D4_bonds_to_the_centre_Å": {"H₂O": [2.027, 2.053, 2.065, 2.067, 2.072, 2.082]}, "ωB97M-V_chemical_potential_less_that_with_no_outer_waters_kJ_per_mol": -77.7}, {"hydrogen_bonds_given_to_the_outer_waters": 12, "hydrogen_bonds_taken_from_them": 2, "ωB97M-V_charge_on_them_e": 0.96, "B3LYP-D4_bonds_to_the_centre_Å": {"H₂O": [2.046, 2.059, 2.069, 2.07, 2.08, 2.103]}, "ωB97M-V_chemical_potential_less_that_with_no_outer_waters_kJ_per_mol": -73.4}]}, {"species": "C₂H₄NO₂⁻", "spin": "singlet", "most_positive_proton": {"on": "N", "ωB97M-V_charge_e": 0.298, "B3LYP-D4_bond_length_Å": 1.021}, "ωB97M-V_most_negative_donor's_charge_e": -0.8, "ωB97M-V_levels_eV": {"highest filled": -9.152, "lowest empty": 1.204}, "ωB97M-V_dipole_D": 8.14, "ωB97M-V_SMD_solvation_energy_kJ_per_mol": -314.9, "B3LYP-D4_zero_point_energy_kJ_per_mol": 174.2, "symmetry_number": 1, "searched": {"relaxations by the learned potential": 132, "constitutions ranked by DFT": 1, "forms that DFT began to relax": 1}, "its_clusters_with_outer_waters": [{"hydrogen_bonds_given_to_the_outer_waters": 0, "hydrogen_bonds_taken_from_them": 6, "ωB97M-V_charge_on_them_e": -0.44, "ωB97M-V_chemical_potential_less_that_with_no_outer_waters_kJ_per_mol": -21.5}, {"hydrogen_bonds_given_to_the_outer_waters": 0, "hydrogen_bonds_taken_from_them": 6, "ωB97M-V_charge_on_them_e": -0.46, "ωB97M-V_chemical_potential_less_that_with_no_outer_waters_kJ_per_mol": -17.7}, {"hydrogen_bonds_given_to_the_outer_waters": 0, "hydrogen_bonds_taken_from_them": 5, "ωB97M-V_charge_on_them_e": -0.42, "ωB97M-V_chemical_potential_less_that_with_no_outer_waters_kJ_per_mol": -10.9}]}, {"species": "[Ti(C₂H₅NO₂)(OH)(H₂O)₄]²⁺", "spin": "doublet", "spins_tried": ["doublet"], "ωB97M-V_⟨S²⟩": 0.752, "coordination_number": 6, "shape": "octahedral", "opposite_each_other": ["H₂O and H₂O", "H₂O and OH", "H₂O and carboxyl O of C₂H₅NO₂"], "bonds_to_the_centre": [{"donor": "carboxyl O of C₂H₅NO₂", "B3LYP-D4_lengths_Å": [2.068], "ωB97M-V_bond_orders": [0.41]}, {"donor": "OH", "B3LYP-D4_lengths_Å": [1.827], "ωB97M-V_bond_orders": [1.02]}, {"donor": "H₂O", "B3LYP-D4_lengths_Å": [2.103, 2.13, 2.198, 2.21], "ωB97M-V_bond_orders": [0.37, 0.33, 0.28, 0.26]}], "ωB97M-V_charges_e": {"Ti": 1.39, "C₂H₅NO₂": 0.36, "OH": -0.38, "H₂O, on average": 0.16}, "ωB97M-V_spin_on_the_centre": 1.0, "the_ligands'_movable_protons_are_on": {"amine N": 1}, "most_positive_proton": {"on": "O", "ωB97M-V_charge_e": 0.441, "B3LYP-D4_bond_length_Å": 0.971}, "ωB97M-V_levels_eV": {"highest filled": -8.576, "lowest empty": 0.391}, "ωB97M-V_dipole_D": 16.37, "ωB97M-V_SMD_solvation_energy_kJ_per_mol": -901.5, "B3LYP-D4_zero_point_energy_kJ_per_mol": 507.2, "symmetry_number": 1, "searched": {"relaxations by the learned potential": 176, "constitutions ranked by DFT": 32, "forms that DFT began to relax": 9}, "other_forms": [{"form": "[Ti(C₂H₄NO₂)(H₂O)₄]²⁺", "spin": "doublet", "shape": "octahedral", "donors": {"amine N of C₂H₄NO₂": 1, "carboxyl O of C₂H₄NO₂": 1, "H₂O": 4}, "free_energy_above_it_with_no_outer_waters_kJ_per_mol": {"ωB97M-V": 17.5, "PBE0-D3(BJ)": 16.7, "r²SCAN-D4": 25.8, "LC-ωPBE-D3(BJ)": 12.7}}], "B3LYP-D4_harmonic_wavenumbers_cm⁻¹": "56i 17 42 55 70 81 94 97 123 132 138 151 167 178 185 197 215 220 240 248 256 303 308 328 350 365 388 396 415 527 545 570 579 587 628 673 682 873 891 939 1038 1097 1103 1330 1360 1402 1456 1488 1556 1570 1571 1575 1579 1584 1635 3107 3146 3174 3411 3492 3493 3742 3746 3747 3790 3820 3822 3823 3827", "B3LYP-D4_atoms_Å": "Ti 0.000 0.000 0.000; N -3.573 -2.957 0.260; C -4.025 -1.767 -0.505; C -2.925 -0.728 -0.653; O -3.190 0.305 -1.293; O -1.806 -1.001 -0.098; H -2.779 -3.426 -0.199; H -4.333 -3.646 0.348; H -4.882 -1.322 0.019; H -4.355 -2.098 -1.499; O 1.002 -0.909 -1.227; O 1.722 1.290 0.450; O -0.832 1.453 -1.273; O -0.852 1.295 1.575; O 0.453 -1.249 1.666; H -3.267 -2.705 1.211; H 1.889 -1.297 -1.245; H 1.681 1.795 1.278; H 2.599 0.872 0.435; H -0.740 2.402 -1.094; H -1.803 1.240 -1.391; H -1.626 1.835 1.345; H -1.048 0.892 2.437; H -0.208 -1.866 2.020; H 0.972 -0.927 2.421", "its_clusters_with_outer_waters": [{"hydrogen_bonds_given_to_the_outer_waters": 10, "hydrogen_bonds_taken_from_them": 4, "ωB97M-V_charge_on_them_e": 0.52, "B3LYP-D4_bonds_to_the_centre_Å": {"carboxyl O of C₂H₅NO₂": [2.033], "OH": [1.873], "H₂O": [2.084, 2.163, 2.164, 2.224]}, "ωB97M-V_chemical_potential_less_that_with_no_outer_waters_kJ_per_mol": -29.9}], "the_first_cluster's_B3LYP-D4_atoms_Å": "Ti 0.000 0.000 0.000; N -3.397 -2.805 0.825; C -3.358 -2.736 -0.656; C -2.341 -1.699 -1.116; O -2.391 -1.259 -2.277; O -1.486 -1.369 -0.227; H -2.470 -3.060 1.232; H -4.091 -3.491 1.142; H -4.357 -2.482 -1.032; H -3.071 -3.720 -1.056; O 1.441 -1.086 -0.504; O 1.484 1.608 0.400; O -0.519 0.718 -1.886; O -1.448 1.396 0.798; O 0.045 -0.674 2.055; H -3.653 -1.864 1.206; H 2.344 -0.925 -0.169; H 1.348 2.068 1.260; H 2.378 1.187 0.481; H -0.625 1.679 -2.161; H -1.237 0.170 -2.282; H -1.684 2.276 0.390; H -1.405 1.547 1.773; H -0.206 -1.628 2.158; H 0.905 -0.516 2.530; O -3.910 -0.078 1.348; H -4.129 0.258 2.231; H -3.091 0.396 1.096; O 0.225 4.879 1.044; H 0.484 4.203 1.705; H 0.808 4.694 0.275; O -0.712 3.271 -2.511; H -1.300 3.567 -1.780; H 0.178 3.563 -2.211; O 1.085 2.788 2.875; H 0.265 2.435 3.291; H 1.530 3.333 3.541; O 2.937 -0.704 5.750; H 3.714 -0.271 6.140; H 2.229 -0.563 6.399; O -1.975 3.840 -0.121; H -1.249 4.325 0.360; H -2.809 4.267 0.124; O 3.657 0.062 0.859; H 4.589 0.328 0.844; H 3.389 0.014 1.809; O 2.320 0.138 3.222; H 2.541 -0.121 4.150; H 2.040 1.075 3.252; O -1.165 1.398 3.499; H -1.892 1.370 4.139; H -0.885 0.473 3.342; O -0.793 -3.267 1.996; H -0.194 -3.552 1.254; H -0.649 -3.899 2.716; O 0.791 -3.717 -0.148; H 1.607 -4.219 -0.004; H 1.082 -2.782 -0.308; O 1.635 3.881 -1.177; H 2.527 4.094 -1.490; H 1.707 3.020 -0.703"}], "run_times": ["a search by a learned potential (OrbMol-v2, with a cheap continuum), with single points by B3LYP-D4 in C-PCM water in PySCF, 4 runs (3 to 22 atoms): 18 to 247 s each on 8 vCPUs (AMD EPYC).", "relaxation of the likeliest forms by B3LYP-D4 in C-PCM water, in PySCF, 2 runs (22 atoms): 957 to 1,148 s each on 8 vCPUs (AMD EPYC, Intel Xeon).", "a search by a learned potential (OrbMol-v2, with a cheap continuum), with single points and forces by B3LYP-D4 in C-PCM water in PySCF, 2 runs (22 to 28 atoms): 231 to 1,799 s each on 8 vCPUs (AMD EPYC, Intel Xeon).", "relaxation of the likeliest forms by B3LYP-D4 in C-PCM water, in PySCF, 2 runs (3 to 9 atoms): 17 to 30 s each on 4 vCPUs (AMD EPYC).", "vibrations by B3LYP-D4 in C-PCM water, in PySCF, 2 runs (3 to 9 atoms): 5 to 64 s each on 4 vCPUs (AMD EPYC, Intel Xeon).", "def2-TZVPD single points in PySCF, in four functionals in SMD water, and in ωB97M-V also in C-PCM and a vacuum, 10 runs (3 to 25 atoms): 11 to 1,666 s each on 4 vCPUs (AMD EPYC, Intel Xeon).", "vibrations by B3LYP-D4 in C-PCM water, in PySCF, 4 runs (19 to 25 atoms): 413 to 982 s each on 16 vCPUs (AMD EPYC).", "a search of outer waters by a learned potential (OrbMol-v2, with a cheap continuum), 8 runs (45 to 61 atoms): 724 to 1,541 s each on 32 vCPUs (AMD EPYC).", "relaxation with outer waters by B3LYP-D4 in C-PCM water, in PySCF, 11 runs (45 to 58 atoms): 525 to 2,531 s each on 16 vCPUs (AMD EPYC, Intel Xeon).", "a search of outer waters by a learned potential (OrbMol-v2, with a cheap continuum), with a closed-shell stand-in for the centre, 5 runs (55 to 61 atoms): 987 to 1,801 s each on 32 vCPUs (AMD EPYC, Intel Xeon).", "def2-TZVPD single points in PySCF, in three functionals in SMD water, 5 runs (45 to 55 atoms): 602 to 2,302 s each on 16 vCPUs (AMD EPYC, Intel Xeon).", "def2-TZVPD single points in PySCF, in three functionals in SMD water, 3 runs (58 to 61 atoms): 938 to 1,264 s each on 32 vCPUs (AMD EPYC, Intel Xeon).", "vibrations with outer waters by B3LYP-D4 in C-PCM water, in PySCF, 14 runs (45 to 61 atoms): 1,414 to 3,740 s each on 32 vCPUs (AMD EPYC, Intel Xeon).", "relaxation of the likeliest forms by B3LYP-D4 in C-PCM water, in PySCF (25 atoms): 1,693 s on 16 vCPUs (AMD EPYC).", "relaxation with outer waters by B3LYP-D4 in C-PCM water, in PySCF, 2 runs (61 atoms): 1,334 to 2,618 s each on 32 vCPUs (Intel Xeon)."]}